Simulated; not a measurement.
{"formula": "CaRuCu", "space_group": "Imma", "property": "plasma frequency and Fermi velocity", "method": {"name": "r²SCAN", "program": "The DFT code and BoltzTraP2 26.3.1", "known_error": "In our tests on 28 metals, its plasma frequencies missed the measured ones by 13% in the median and were mostly too high, most of all in the magnets Fe and FeSn, at 1.7 and 2.6 times the measured."}, "notes": ["BoltzTraP2 interpolated the bands from 298 irreducible k-points. The sums over the Fermi surface are at 300 K, without spin–orbit coupling. The plasma frequency is Drude's, unscreened. All electrons are taken to have one mean free path λ, which isn't calculated. Correlations that make electrons heavier are left out."], "structure": {"cell": {"a": 4.948, "b": 5.373, "c": 7.721}, "sites": [["Ca", "4e", 0, 0.25, 0.6184], ["Ru", "4c", 0.25, 0.25, 0.25], ["Cu", "4a", 0, 0, 0]], "relaxed_in": "r²SCAN", "starting_structure": "a calculated one from the Alexandria database"}, "values": {"plasma_frequency_eV": 4.98, "rms_fermi_velocity_1e5_m_per_s": 6.16, "resistivity_times_mean_free_path_1e-16_ohm_m2": 13.1, "lowest_plasma_frequency_eV": 2.75, "highest_plasma_frequency_eV": 7.22, "resistivity_times_mean_free_path_along_best_axis_1e-16_ohm_m2": 6.98, "resistivity_times_mean_free_path_along_worst_axis_1e-16_ohm_m2": 32.3}, "ground_state": {"method": "r²SCAN", "program": "dft", "energy_above_hull_meV_per_atom": 4, "magnetic_order": "none"}, "notes_on_the_results": {"notes": ["The plasma frequency is 7.22 eV along a, 3.81 along c and 2.75 along b, with a root mean square of 4.98. On their own k-mesh, these sums have 0.43 states per eV and atom at the Fermi level.", "The resistivity times λ is 6.98 × 10⁻¹⁶ Ω m² along a, 18.5 along c and 32.3 along b, with a harmonic mean of 13.1."]}, "run_times": {"this_property": ["r²SCAN single point with band energies (6 atoms, 8×8×8 k-mesh, bands at 120 k-points): 25 s on 4 vCPUs (Intel Xeon).", "r²SCAN single point with band energies, 2 runs (6 atoms, 8×8×8 k-mesh): 11 s (bands at 320 k-points) and 13 s (bands at 298 k-points) on 16 vCPUs (Intel Xeon).", "BoltzTraP2, band interpolation and Boltzmann transport, 2 runs (6 atoms): 8 s (7 bands, 298 irreducible k-points) and 10 s (8 bands, 120 irreducible k-points) on 4 vCPUs (AMD EPYC).", "Together these used 9.3 vCPU-minutes."]}}